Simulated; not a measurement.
{"formula": "C10H7Br2NO3S", "space_group": "P-1", "property": "spin–orbit splittings at the band edges", "method": {"name": "r²SCAN with spin–orbit coupling", "program": "dft", "known_error": "In our tests on 11 semiconductors with no atom heavier than tellurium, r²SCAN's split-off energies were typically 5% under the measured ones (in Carrier and Wei, arXiv:cond-mat/0403409), while its gaps are usually too narrow, and its spin splittings have had only one test against measurement (Sakano et al., arXiv:1205.3005)."}, "notes": ["The bands, and so the gap, were made self-consistent with spin–orbit coupling, with no atom moved.", "The crystal has an inversion, which with time reversal keeps every level twofold, so no band's spins are split.", "Coordinates of k are in the reciprocal axes of the conventional cell.", "The remaining notes are on the crystal's structure and ground state.", "In a crystal of molecules, the gap in r²SCAN+rVV10 was typically 35 to 45% narrower than by G₀W₀ in our tests."], "structure": {"cell": {"a": 4.724, "b": 7.22, "c": 18.086, "alpha": 88.13, "beta": 89.3, "gamma": 72.58}, "sites": [["C", "2i", 0.0149, 0.4218, 0.3161], ["C", "2i", 0.0972, 0.72, 0.707], ["C", "2i", 0.1511, 0.7951, 0.7777], ["C", "2i", 0.1612, 0.2517, 1.0035], ["C", "2i", 0.1964, 0.7373, 0.5811], ["C", "2i", 0.2165, 0.8103, 0.649], ["C", "2i", 0.2377, 0.0818, 0.8831], ["C", "2i", 0.3079, 0.2376, 0.9277], ["C", "2i", 0.3431, 0.9528, 0.6803], ["C", "2i", 0.396, 0.0504, 0.8103], ["H", "2i", -0.0005, 0.1138, 0.8732], ["H", "2i", 0.0807, 0.6984, 0.0006], ["H", "2i", 0.2206, 0.1106, 0.0327], ["H", "2i", 0.2255, 0.3527, 0.0385], ["H", "2i", 0.2355, 0.3775, 0.8974], ["H", "2i", 0.2998, 0.942, 0.9137], ["H", "2i", 0.4516, 0.7972, 0.0663], ["O", "2i", 0.0975, 0.7465, 0.8394], ["O", "2i", 0.4057, 0.8826, 0.2071], ["O", "2i", 0.4522, 0.0653, 0.6493], ["N", "2i", 0.3023, 0.9358, 0.759], ["S", "2i", 0.0274, 0.556, 0.5895], ["Br", "2i", 0.1852, 0.5853, 0.263], ["Br", "2i", 0.3324, 0.8003, 0.4899]], "relaxed_in": "r²SCAN+rVV10", "starting_structure": "a measured one from the Crystallography Open Database"}, "values": {"r²SCAN_gap_without_the_coupling_eV": 2.82, "r²SCAN_gap_with_the_coupling_eV": 2.82, "valence_top_at": "near k = (0.5, 0.17, −0.17)", "conduction_bottom_at": "Γ", "valence_spin_splitting_meV": 0, "valence_spin_splitting_coefficient_α_eV_Å": 0, "conduction_spin_splitting_meV": 0, "conduction_spin_splitting_coefficient_α_eV_Å": 0}, "ground_state": {"method": "r²SCAN+rVV10", "program": "dft", "energy_above_hull_meV_per_atom": 297, "magnetic_order": "none"}, "notes_on_the_results": {"notes": ["Without the coupling, neither edge is a threefold level that lies clear of the other bands, so no split-off energy is given.", "The remaining notes are on the crystal's structure and ground state.", "Its volume ends 7% smaller than in the measured structure from which it began. The calculation leaves out thermal and zero-point expansion."]}, "run_times": {"this_property": ["r²SCAN single point, 2 runs (48 atoms): 10 s (18 k-points) and 37 s (70 k-points) on 16 vCPUs (Intel Xeon).", "r²SCAN single point with band energies, 3 runs (48 atoms, 18 k-points): from 8 s (bands at 30 k-points) to 30 s (bands at 81 k-points) on 16 vCPUs, summing to 66 s.", "r²SCAN+SOC single point with band energies (48 atoms, 18 k-points, with a search for the band edges over many further k-points): 17 s on 16 vCPUs (AMD EPYC).", "Together these used 35 vCPU-minutes."]}}